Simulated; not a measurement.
{"formula": "MnCr2SnO6", "space_group": "R3", "property": "relaxed structure and formation energy", "method": {"name": "r²SCAN+U (U = 1.7 eV on Mn and 1 eV on Cr)", "program": "dft", "known_error": "On oxides and halides with a U in our tests, it missed measured formation enthalpies by 0.03 eV per atom and volumes by 1% on average. Its competing phases and elements may have used one too. Put on one zero, their energies agreed within 0.13 meV per atom in nine of ten, but about one magnetic run in fifty ended in another state."}, "notes": ["A learned potential took the relaxation's first steps, and DFT finished it. No distortion of lower symmetry was looked for, except any that an order of spins or orbitals brings, so the crystal may be unstable against one.", "The values with spin–orbit coupling rest on a further run, with no atom moved and the spins started along c. All the others leave it out.", "The hull is built from a list of measured and predicted phases of these elements, in the same method. Most of those were relaxed by a learned potential and then loosely by DFT, which in a few left the potential's cell as it was.", "The energies of the metals with a U, and of O₂, F₂ and Cl₂, each have a shift that is fitted to measured formation enthalpies.", "A label such as Cr1 counts that element's sites, in the structure's order.", "The formation energy is relative to Mn's fitted energy, Cr's fitted energy, grey Sn and O₂'s fitted energy.", "Our list of phases has no other structure of this formula, so none was compared.", "In our tests on oxides, the gap in r²SCAN with a U missed measured ones by 0.5 eV on average, and was about as often too wide as too narrow.", "r²SCAN+U can choose the wrong magnetic order, or give one to a crystal that really has none."], "values": {"formation_energy_eV_per_atom": -2.146, "energy_above_hull_meV_per_atom": 81, "band_gap_eV": 2.17, "gap_is_direct": false, "least_direct_gap_eV": 2.42, "density_g_per_cm3": 5.78, "volume_Å3_per_atom": 10.73, "magnetic_order": "ferrimagnetic", "kind_of_order_is_decided_in_this_method": true, "net_moment_μB_per_formula_unit": 1.0, "formation_energy_with_spin_orbit_eV_per_atom": -2.143, "band_gap_with_spin_orbit_eV": 2.17, "dimensions_of_bonding": 3, "is_polar": true, "nearest_neighbours_Å": {"Cr–O": 1.97, "Sn–O": 2.03, "Mn–O": 2.09}, "neighbours": {"Mn": "6 O (3 at 2.09 and 3 at 2.31 Å) [MnO₆ octahedron, uneven bonds, angles 73 to 110°]", "Cr1": "6 O (3 at 1.97 and 3 at 2.05 Å) [CrO₆ octahedron, angles 85 to 98°]", "Cr2": "6 O (3 at 2.00 and 3 at 2.04 Å) [CrO₆ octahedron, angles 81 to 97°]", "Sn": "6 O (3 at 2.03 and 3 at 2.13 Å) [SnO₆ octahedron, angles 77 to 106°]", "O1": "2 Cr at 2.00 and 2.05 Å, 1 Sn at 2.03 Å and 1 Mn at 2.31 Å", "O2": "2 Cr at 1.97 and 2.04 Å, 1 Mn at 2.09 Å and 1 Sn at 2.13 Å"}, "shortest_distances_of_other_pairs_Å": {"Cr–Sn": 2.83, "Mn–Cr": 2.96, "Mn–Sn": 3.7, "Cr–Cr": 3.77}, "lowest_mixture_of_other_formulas": [{"formula": "MnCr2O4", "space_group": "Fd-3m", "share_of_atoms": 0.7, "formation_energy_eV_per_atom": -2.337, "structure_is_from": "the Materials Project"}, {"formula": "SnO2", "space_group": "P4_2/mnm", "share_of_atoms": 0.3, "formation_energy_eV_per_atom": -1.968, "structure_is_from": "the Materials Project"}], "energy_above_that_mixture_meV_per_atom": 81}, "structure": {"cell": {"a": 5.184, "c": 13.836}, "sites": [["Mn", "3a", 0, 0, 0], ["Cr", "3a", 0, 0, 0.2136], ["Cr", "3a", 0, 0, 0.7147], ["Sn", "3a", 0, 0, 0.5099], ["O", "9b", 0.0369, 0.3497, 0.7872], ["O", "9b", 0.0584, 0.7022, 0.2837]], "relaxed_in": "r²SCAN+U (U = 1.7 eV on Mn and 1 eV on Cr)", "before_relaxation": {"source": "a calculated one from the Alexandria database", "space_group": "R3", "cell": {"a": 5.274, "c": 14.051}, "sites": [["Mn", "3a", 0, 0, 0], ["Cr", "3a", 0, 0, 0.214], ["Cr", "3a", 0, 0, 0.7151], ["Sn", "3a", 0, 0, 0.5101], ["O", "9b", 0.0372, 0.352, 0.7868], ["O", "9b", 0.0573, 0.6993, 0.2837]]}}, "notes_on_the_results": {"notes": ["Through its 6 O, Mn shares a face with 1 Cr, edges with 3 Cr, and corners with 3 Cr and 6 Sn. Through its 6 O, Cr1 shares a face with 1 Mn, edges with 3 Sn, and corners with 3 Mn and 6 Cr (Cr–O–Cr 138 to 142°). Through its 6 O, Cr2 shares a face with 1 Sn, edges with 3 Mn, and corners with 6 Cr (Cr–O–Cr 138 to 142°) and 3 Sn. Through its 6 O, Sn shares a face with 1 Cr, edges with 3 Cr, and corners with 6 Mn and 3 Cr.", "Occupations of the d shells' natural orbitals, out of 1 for each spin, with U = 1 eV on Cr and 1.7 eV on Mn: Mn, majority 0.99 × 5 and minority 0.09 × 2, 0.04, 0.03 × 2; Cr1, majority 0.98 × 3, 0.30 × 2 and minority 0.23 × 2, 0.09 × 2, 0.08; Cr2, majority 0.98 × 3, 0.31 × 2 and minority 0.23 × 2, 0.09, 0.08 × 2.", "The band gap runs from the top of the valence bands at a point near k = (0, 0, 0.27) in the minority spin to the bottom of the conduction bands at the zone-boundary point k = (0, 0.5, 1) in the other. The least direct gap within one spin lies at Γ. Here k is in the reciprocal axes of the conventional cell."]}, "run_times": {"relaxation_and_ground_state": ["The learned potential PET-OMat, first guess at the structure, which DFT may not use (10 atoms): 6 s on 4 vCPUs (AMD EPYC).", "r²SCAN+U single point, 19 runs (spin-polarised): from 8 s (10 atoms, 4×4×4 k-mesh, light settings) to 26 s (10 atoms, 7×7×7 k-mesh) on 4 vCPUs (AMD EPYC), summing to 5.0 min.", "r²SCAN+U relaxation, 2 runs (10 atoms, 98 k-points, spin-polarised): 11 s (6 steps) and 12 s (7 steps) on 16 vCPUs (AMD EPYC).", "r²SCAN+U single point with band energies, 2 runs (10 atoms, 7×7×7 k-mesh, spin-polarised): 10 s (bands at 39 k-points) and 17 s (bands at 93 k-points) on 16 vCPUs (AMD EPYC).", "r²SCAN+U single point with band energies, 2 runs (10 atoms, spin-polarised): 10 s (4×4×4 k-mesh, bands at 15 k-points) and 24 s (7×7×7 k-mesh, bands at 7 k-points) on 4 vCPUs (AMD EPYC).", "r²SCAN+U+SOC single point with band energies (10 atoms, 4×4×4 k-mesh, bands at 15 k-points): 77 s on 4 vCPUs (AMD EPYC).", "Together these used 41 vCPU-minutes."]}}